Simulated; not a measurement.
{"formula": "CaIn2P2", "space_group": "P6_3/mmc", "property": "point defect", "of": {"defect": "S on P's site"}, "method": {"name": "HSE06 supercell at one k-point, with the atoms held where r²SCAN left them after a search in PBEsol, and corrected for its size", "program": "VASP 6.6.1, with our DFT code for the band gap and the permittivities, and pydefect 0.10.1 for the correction", "known_error": "Twenty donors' levels were 0.13 eV from measured ones on average, but the eight deeper than 0.1 eV were 0.3 off and the worst 1.2."}, "notes": ["Charges from +1 to −1 were calculated, in a supercell of 70 atoms whose images lie 10.7 Å apart. There, at one mean-value k-point, away from Γ, VASP relaxed twelve defect structures with PBEsol, and then, with r²SCAN, the best at each charge that the defect held. A relaxation stops, often at its first step in the second functional, once it is predicted to gain under 4 meV more in the first or 8 meV in the second, and that gain is counted. One that runs out of steps may have up to 50 meV left. The size correction (after Kumagai and Oba) uses a static permittivity of 15.9 to 19.5 by axis.", "Only the nearest neighbours are listed, so longer bonds may be left out."], "caution": "Some of these results are doubtful; see the notes after them.", "structure": {"cell": {"a": 4.048, "c": 17.479}, "sites": [["Ca", "2a", 0, 0, 0], ["In", "4f", "1/3", "2/3", 0.1701], ["P", "4f", "1/3", "2/3", 0.6027]], "relaxed_in": "r²SCAN", "starting_structure": "a measured one from the Crystallography Open Database"}, "values": {"host_band_gap_eV": 1.12, "stable_charges": [1, -1], "further_charges_may_be_stable": true, "transition_levels": [{"charges": "+1/-1", "above_valence_band_eV": 1.04, "below_conduction_band_eV": 0.08}]}, "ground_state": {"method": "r²SCAN", "program": "our DFT code", "energy_above_hull_meV_per_atom": 0, "magnetic_order": "none"}, "notes_on_the_results": {"notes": ["VASP then ran HSE06 on four of the defect's structures and on the perfect cell, with the atoms held. Those are the states that were stable in r²SCAN or might become so, and the hybrid hasn't tested any other charge. The valence-band top is the perfect cell's highest level, moved by r²SCAN's step from its k-point to the true top, and the gap of 1.1 eV is HSE06's by our DFT code.", "As the Fermi level rises through the gap, the defect's charge goes from +1 to −1. (+1/−1) lies 1.04 eV above the valence-band top and 0.08 eV below the conduction-band bottom. It takes more than one electron at once, but there the charge 0 lies 0.06 eV higher, so near that a negative U isn't shown.", "Counting from the valence-band top, the study from r²SCAN's energies, in the same gap, has (+1/0) at 0.97 eV; (0/−1) at 1.01 eV. That study's energy at a charge of 0 isn't plain r²SCAN's, whose self-interaction tends to spread a carrier. The trapped electron's energy is taken from its orbital, as calculated in the same structure without that carrier. Not all of that study's levels are settled.", "At a charge of +1, it has 3 In at 2.73 Å and 3 Ca at 2.98 Å, where P had 3 In at 2.62 Å and 3 Ca at 2.95 Å. At a charge of −1, it has 2 In at 2.64 Å and 3 Ca at 2.81 to 2.89 Å, where P had 3 In at 2.62 Å and 3 Ca at 2.95 Å (of which 1 In is now 4.18 Å away), and one In atom has moved 1.5 Å away from the defect's site.", "The level (+1/−1) lies so near the conduction-band bottom that the charge −1 may not be stable.", "The remaining notes are on the crystal's structure and ground state.", "At its size, the gap in r²SCAN is typically 20 to 40% too narrow, by our tests, and can be under half the real one."]}, "run_times": {"this_property": ["Our DFT code, r²SCAN single point (10 atoms, 72 k-points): 11 s on 4 vCPUs (Intel Xeon Platinum 8488C).", "Our DFT code, HSE06 single point with band energies (10 atoms, 98 k-points, bands at 3 k-points): 84 s on 16 vCPUs (AMD EPYC).", "Our DFT code, r²SCAN single point with band energies (10 atoms, 98 k-points, bands at 4 k-points): 9 s on 4 vCPUs (AMD EPYC).", "Our DFT code, r²SCAN DFPT Γ-point phonons, permittivity and Born charges with their ground state (10 atoms, 128 k-points, further k-points of its own for the field's response): 95 s on 16 vCPUs (Intel Xeon).", "pydefect, finite-size charge corrections, 26 runs: 2 to 5 s each on 4 vCPUs, summing to 72 s.", "Its runs, timed or not, include those on the perfect crystal, and the semilocal search for the defect's structures."]}}